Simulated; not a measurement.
{"step": "CH3CH2CH2CH2* → CH3CH2CH2CH* + H*", "face": "ZrSi₂(021)", "about": "Part of a network of reactions for the thermal atomic layer deposition of ZrSi2 on itself. The slab was cut from the crystal at rev-vdW-DF2's lattice (a = 3.698, b = 14.789, c = 3.674 Å), and is 8.9 Å thick, with its lowest 56% of atoms held and Si outermost. In rev-vdW-DF2 it had the lowest surface energy, by only 2.8%, of 36 endings of 9 low-index faces that aren't polar, each in its smallest cell, at chemical potentials midway between those of the film's equilibria with its two neighbouring solids. In rev-vdW-DF2's tests of this slab with Cl, CO and an adatom, a finer k-mesh than the energies' moved an energy of adsorption by up to 0.02 eV (1.3%), a wider cell (where the site was the same) by 0.03 eV (2.3%), and more held layers by 0.10 eV (7.1%), where the percentages are of those energies' mean size. By rev-vdW-DF2's static energies this ending would take up more Si even at the film's Si-poor limit, so a lone fragment here binds to a face that would probably be partly covered.", "method": "Plane-wave PAW DFT in our DFT code. rev-vdW-DF2 made the structures and vibrations, from starts that learned potentials proposed, and r²SCAN+rVV10, optB88-vdW and RPBE are single points on those structures. optB88-vdW is close kin to rev-vdW-DF2, so their agreement shows little, and RPBE has no dispersion, so it binds large fragments too weakly. A star marks what is adsorbed. Each fragment is alone in its cell on a clean face, where a film that grows is crowded and rough. Energies are electronic, with no zero-point energy unless they say so. The slab is Zr18Si36, with its lowest 30 atoms held, in a cell of 0.92 nm² by 27.5 Å, with a dipole correction. Its k-mesh is 2×2 shifted for structures and 3×3 for energies, which are extrapolated from a Gaussian smearing of 0.2 eV. Each energy had a search for lower electronic states. rev-vdW-DF2's also tested for a magnet, and the other methods have spin only where it found one. Wavenumbers are with the slab held still, so by the reduced mass the stretch of a bond to one of its atoms is too low, by up to about half where that atom is much the lighter. Reactants and products are each at their lowest found, and apart, from runs that aren't among those timed here. Atoms count as bonded within 1.22 times the sum of their covalent radii plus 0.1 Å, and hollows of different stacking aren't told apart.", "search": "The learned potential PET-MAD began 18 scans and 40 guesses with the bonds half made, and refined the lowest, which it also tried at 24 other places. Another learned potential climbed from 32 copies of the lowest tops. DFT tried 3 of the lowest paths, and a lower one may exist. Moves between sites and conformers are taken to be faster than the step. One calculator jumped between all these structures, which is the likely cause of any warning on its trajectory's energy.", "known_errors": ["Against 15 barriers of small molecules on Ru, Rh, Ir and NiAl, derived from measurements (three are those of functionals that match molecular beams, one of them RPBE), the mean absolute error was 0.41 eV (46% of the mean size) in rev-vdW-DF2, 0.50 (55%) in r²SCAN+rVV10, 0.35 (39%) in optB88-vdW and 0.16 (18%) in RPBE. On average rev-vdW-DF2 put the 7 from the gas 0.56 eV (77%) too low, the 5 splittings on the surface 0.29 eV (31%) too low and the 3 recombinations 0.28 eV (22%) too high. In rev-vdW-DF2, 29 differences between them of over 0.2 eV (0.87 on average) were 58% off, and 86% had the right sign. So rev-vdW-DF2 missed our pass mark (0.2 eV and 25%, with differences under 50% off and 85% right in sign). RPBE met it. Trends between faces are barely tested. No measured case had a halogen, a precursor or a large ligand, or was on Mo or a silicide.", "A random 162 steps were searched again on PET-MAD alone, about three times as hard and from another seed. In rev-vdW-DF2 its top was over 0.1 eV lower (about 14% of a typical barrier) in 24, and that much higher in 11. Only 10 of the lower ones were converged saddles that lead to the products, and those were at most 0.5 eV lower.", "As a test of the program alone, VASP made r²SCAN+rVV10 single points on the same structures for 1099 steps of smaller fragments without spin. Its barriers differed from our DFT code's by a mean 0.004 eV (0.6% of their mean size), and by at most 0.03."], "outcome": "The top is a saddle that was converged on DFT's forces, with a negative curvature along its mode. DFT relaxations from its two sides gave the structures before and after it. Those could stop at 0.05 eV/Å, so either may be a shelf and no true minimum.", "top_above_the_reactants_eV": {"rev-vdW-DF2": 1.05, "r²SCAN+rVV10": 1.15, "optB88-vdW": 1.08, "RPBE": 1.06, "range": "0.10 eV, 9% of their mean size (0.10 eV without RPBE)"}, "reaction_energy_eV": {"rev-vdW-DF2": 0.35, "r²SCAN+rVV10": 0.34, "optB88-vdW": 0.34, "RPBE": 0.35, "range": "0.01 eV, 3% of their mean size (0.01 eV without RPBE)", "signs": "agree"}, "rates": {"about": "By transition-state theory, at kT/h over the highest in free energy of the top and the two sides, with no tunnelling, diffusion or count of equivalent paths. Where two fragments meet, a constant is per site, and is to be multiplied by both coverages. The adsorbate's atoms vibrate harmonically on a rigid slab, with imaginary modes and those under 50 cm⁻¹ raised to that, which understates the entropy of what is loosely bound.", "°C": [200, 300, 400], "forward": {"rev-vdW-DF2_zero_point_change_to_the_top_eV": -0.16, "rev-vdW-DF2_prefactor_over_the_top_at_300_°C_per_s": "9.2e+12", "log10_rate_constant_per_s": {"rev-vdW-DF2": [3.4, 5.1, 6.4], "r²SCAN+rVV10": [2.4, 4.3, 5.6], "optB88-vdW": [3.1, 4.9, 6.2], "RPBE": [3.4, 5.1, 6.3], "range": [1.0, 0.8, 0.8], "range_without_RPBE": [1.0, 0.8, 0.8]}}, "backward": {"rev-vdW-DF2_zero_point_change_to_the_top_eV": -0.03, "rev-vdW-DF2_prefactor_over_the_top_at_300_°C_per_s": "5.7e+12", "log10_rate_constant_per_s": {"rev-vdW-DF2": [5.5, 6.8, 7.7], "r²SCAN+rVV10": [4.4, 5.9, 7.0], "optB88-vdW": [5.2, 6.5, 7.5], "RPBE": [5.5, 6.8, 7.7], "range": [1.1, 0.9, 0.7], "range_without_RPBE": [1.1, 0.9, 0.7]}}}, "in_rev-vdW-DF2": {"apart": {"CH3CH2CH2CH2*": "C to 1 Si and 1 Zr; H to 1 Zr", "CH3CH2CH2CH*": "C to 1 Si and 1 Zr", "H*": "H to 1 Si and 1 Zr"}, "along_the_path": {"before": {"eV_against_the_top_on_the_structures_mesh": -1.06, "parting_C1–H3_Å": 1.13, "bonded": "C to 1 Si and 1 Zr; H to 1 Zr"}, "top": {"eV_against_the_top_on_the_structures_mesh": 0.0, "parting_C1–H3_Å": 1.81, "bonded": "C to 1 Si and 1 Zr; H to 1 Si and 1 Zr"}, "after": {"eV_against_the_top_on_the_structures_mesh": -0.25, "parting_C1–H3_Å": 2.74, "bonded": "C to 1 Si and 1 Zr; H to 1 Si and 2 Zr"}}, "at_the_top": {"bonds_to_the_slab_Å": {"C1–Si(s)": [1.89], "C1–Zr(s)": [2.47], "H3–Si(s)": [1.85], "H3–Zr(s)": [1.99]}, "own_bonds_Å": {"C1–C4": 1.52, "C4–C7": 1.54, "C7–C10": 1.53}, "bader_charge_e": -1.17, "bader_charges_e": {"C1": -0.95, "C4": 0.06, "C7": 0.06, "C10": 0.03}, "work_function_eV": {"clean": 4.95, "with_it": 4.56}, "d_band_centre_of_the_bonded_atoms_when_clean_eV": 1.31, "largest_move_of_a_slab_atom_Å": 0.1, "wavenumbers_cm-1": "856i 29 56 95 128 163 232 304 363 490 520 582 748 839 856 948 963 1022 1055 1069 1160 1228 1257 1288 1325 1362 1388 1419 1426 1445 1452 2889 2902 2928 2936 2947 2956 2990 3005", "structure_Å": "C1 0.00 0.00 0.87; H2 -0.43 -0.96 1.21; H3 -1.75 0.33 0.57; C4 0.40 0.89 2.04; H5 0.69 1.89 1.69; H6 -0.47 1.03 2.71; C7 1.57 0.31 2.87; H8 2.48 0.31 2.23; H9 1.78 1.01 3.69; C10 1.32 -1.09 3.42; H11 0.40 -1.12 4.03; H12 1.22 -1.83 2.62; H13 2.16 -1.41 4.06; Zr(s) -0.99 1.11 -1.10; Si(s) 1.23 -0.45 -0.48; Si(s) -3.51 0.61 0.06"}}, "run_times": ["a search for a fragment's poses with the learned potential PET-MAD (67 atoms): 351 s on 16 vCPUs (AMD EPYC).", "a search for a step's saddles with the learned potential PET-MAD (67 atoms): 737 s on 16 vCPUs (Intel Xeon).", "rev-vdW-DF2 search for a saddle and its ends in our DFT code, with the learned potential PET-MAD choosing the steps (67 atoms): 1,022 s on 16 vCPUs (Intel Xeon).", "rev-vdW-DF2 relaxation of a slab in our DFT code (54 atoms): 18 s on 16 vCPUs (AMD EPYC).", "rev-vdW-DF2 single point on a slab in our DFT code, with a search for lower electronic states, 3 runs (54 to 67 atoms): 10 to 364 s each on 16 vCPUs (AMD EPYC, Intel Xeon).", "r²SCAN+rVV10 single point on a slab in our DFT code, with a search for lower electronic states, 2 runs (54 to 67 atoms): 100 to 227 s each on 16 vCPUs (Intel Xeon).", "optB88-vdW single point on a slab in our DFT code, with a search for lower electronic states, 2 runs (54 to 67 atoms): 70 to 75 s each on 16 vCPUs (Intel Xeon).", "RPBE single point on a slab in our DFT code, with a search for lower electronic states, 2 runs (54 to 67 atoms): 42 to 45 s each on 16 vCPUs (Intel Xeon).", "searches for saddles and their ends with a learned potential, and not DFT (67 atoms): 18 s on one shared H100.", "rev-vdW-DF2 force constants of an adsorbate by finite differences in our DFT code, 3 runs (67 atoms): 279 to 462 s each on 16 vCPUs (AMD EPYC, Intel Xeon)."]}